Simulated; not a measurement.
{"formula": "C16H16ClNO2S", "space_group": "P-1", "property": "spin–orbit splittings at the band edges", "method": {"name": "r²SCAN with spin–orbit coupling", "program": "dft", "known_error": "In our tests on 11 semiconductors with no atom heavier than tellurium, r²SCAN's split-off energies were typically 5% under the measured ones (in Carrier and Wei, arXiv:cond-mat/0403409), while its gaps are usually too narrow, and its spin splittings have had only one test against measurement (Sakano et al., arXiv:1205.3005)."}, "notes": ["The bands, and so the gap, were made self-consistent with spin–orbit coupling, with no atom moved.", "The crystal has an inversion, which with time reversal keeps every level twofold, so no band's spins are split.", "Coordinates of k are in the reciprocal axes of the conventional cell.", "The remaining notes are on the crystal's structure and ground state.", "In a crystal of molecules, the gap in r²SCAN+rVV10 was typically 35 to 45% narrower than by G₀W₀ in our tests."], "structure": {"cell": {"a": 7.258, "b": 10.052, "c": 10.692, "alpha": 88.64, "beta": 78.26, "gamma": 70.77}, "sites": [["C", "2i", 0.0707, 0.2185, 0.1241], ["C", "2i", 0.0662, 0.8662, 0.8431], ["C", "2i", 0.0726, 0.9371, 0.7287], ["C", "2i", 0.1877, 0.878, 0.9246], ["C", "2i", 0.1984, 0.6419, 0.2421], ["C", "2i", 0.203, 0.0121, 0.6941], ["C", "2i", 0.2063, 0.5968, 0.3649], ["C", "2i", 0.2872, 0.3823, 0.7857], ["C", "2i", 0.2835, 0.5444, 0.1389], ["C", "2i", 0.3008, 0.455, 0.3888], ["C", "2i", 0.3169, 0.955, 0.8925], ["C", "2i", 0.3257, 0.0199, 0.7765], ["C", "2i", 0.3762, 0.4036, 0.1607], ["C", "2i", 0.3858, 0.3587, 0.2837], ["C", "2i", 0.3891, 0.2684, 0.6826], ["C", "2i", 0.3936, 0.2889, 0.5567], ["H", "2i", -0.0287, 0.9354, 0.6674], ["H", "2i", 0.0612, 0.266, 0.0318], ["H", "2i", 0.0357, 0.3026, 0.197], ["H", "2i", 0.1261, 0.4248, 0.7904], ["H", "2i", 0.1276, 0.7528, 0.2288], ["H", "2i", 0.181, 0.8285, 1.0158], ["H", "2i", 0.2251, 0.1522, 0.121], ["H", "2i", 0.2105, 0.0629, 0.6036], ["H", "2i", 0.2355, 0.4985, 0.5803], ["H", "2i", 0.3112, 0.3428, 0.8788], ["H", "2i", 0.2785, 0.5785, 0.0424], ["H", "2i", 0.3474, 0.4695, 0.7695], ["H", "2i", 0.41, 0.9624, 0.9571], ["H", "2i", 0.4427, 0.3266, 0.0811], ["H", "2i", 0.4585, 0.2482, 0.2979], ["H", "2i", 0.47, 0.2026, 0.4862], ["O", "2i", 0.3584, 0.9825, 0.3878], ["O", "2i", 0.4049, 0.8892, 0.1653], ["N", "2i", 0.3055, 0.418, 0.5141], ["S", "2i", 0.4892, 0.9006, 0.2748], ["Cl", "2i", 0.1006, 0.7191, 0.4935]], "relaxed_in": "r²SCAN+rVV10", "starting_structure": "a measured one from the Crystallography Open Database"}, "values": {"r²SCAN_gap_without_the_coupling_eV": 3.14, "r²SCAN_gap_with_the_coupling_eV": 3.14, "valence_top_at": "near k = (0.33, −0.12, 0.08)", "conduction_bottom_at": "near k = (0.25, 0.46, −0.42)", "valence_spin_splitting_meV": 0, "valence_spin_splitting_coefficient_α_eV_Å": 0, "conduction_spin_splitting_meV": 0, "conduction_spin_splitting_coefficient_α_eV_Å": 0}, "ground_state": {"method": "r²SCAN+rVV10", "program": "dft", "energy_above_hull_meV_per_atom": 225, "magnetic_order": "none"}, "notes_on_the_results": {"notes": ["Without the coupling, neither edge is a threefold level that lies clear of the other bands, so no split-off energy is given.", "The remaining notes are on the crystal's structure and ground state.", "Its volume ends 10% smaller than in the measured structure from which it began. The calculation leaves out thermal and zero-point expansion."]}, "run_times": {"this_property": ["r²SCAN single point, 2 runs (74 atoms): 16 s (18 k-points) and 43 s (60 k-points) on 16 vCPUs (Intel Xeon).", "r²SCAN single point with band energies, 2 runs (74 atoms, 18 k-points): 55 s (bands at 87 k-points) and 67 s (bands at 84 k-points) on 16 vCPUs (Intel Xeon).", "r²SCAN+SOC single point with band energies (74 atoms, 18 k-points, with a search for the band edges over many further k-points): 50 s on 16 vCPUs (Intel Xeon).", "Together these used 62 vCPU-minutes."]}}